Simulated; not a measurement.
{"formula": "Mo3N2", "space_group": "R-3c", "property": "Bader charges", "method": {"name": "r²SCAN, with Bader's analysis of the density", "program": "our DFT code", "known_error": "In our tests on over 100 crystals, our DFT code's and VASP's mean charges of an element differed by 0.01 e in the median, and by about 0.3 e at most, in perchlorates, where our DFT code's match a calculation with all the electrons."}, "notes": ["A Bader charge is not an oxidation state: in a salt it's usually smaller, and in an alloy it also counts how the atoms share the space.", "Our own script averages the atoms' charges, and gives any maximum of the density on a bond between two like atoms of a non-metal or metalloid to those atoms.", "Electrons between the atoms, as in an electride, count as an atom's unless the density has a maximum there."], "caution": "The crystal's structure or ground state is in some doubt; see the notes after the results.", "structure": {"cell": {"a": 5.003, "c": 15.681}, "sites": [["Mo", "18e", 0.3335, 0, 0.25], ["N", "12c", 0, 0, 0.1625]], "relaxed_in": "r²SCAN", "starting_structure": "a calculated one from the Alexandria database"}, "values": {"mean_charges_e": {"Mo": 1.01, "N": -1.51}, "mean_basin_volumes_Å3": {"Mo": 13.2, "N": 8.6}}, "ground_state": {"method": "r²SCAN", "program": "our DFT code", "energy_above_hull_meV_per_atom": 93, "magnetic_order": "none"}, "notes_on_the_results": {"notes": ["The remaining notes are on the crystal's structure and ground state.", "Another structure of this formula, one from OQMD in space group R-3m, lies 78 meV per atom below the crystal."]}, "run_times": {"this_property": ["Our DFT code, r²SCAN single point with Bader charges (10 atoms, 800 k-points): 12 s on 4 vCPUs (AMD EPYC)."]}}